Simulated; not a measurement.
{"formula": "MgCu4Sn", "space_group": "F-43m", "property": "Seebeck coefficient against doping and temperature", "of": {"carriers": "holes"}, "method": {"name": "Boltzmann equation at a constant relaxation time, on HSE06's bands with spin–orbit coupling, as our own script fitted them to its levels and r²SCAN's", "program": "Our DFT code and BoltzTraP2 26.3.1", "known_error": "In our tests on five undoped semimetals at 300 K, it had the wrong sign in two, and missed the measured coefficients by 8 to 79 μV/K, while it gave another, Fe₂VAl, a false gap of about 1 eV. In later tests with our DFT code on ScAs and WSi₂, whose bands overlap by over 1 eV, it had the right signs, and missed their small coefficients by up to 7 μV/K. Our only test on a doped crystal whose bands overlap by over 0.1 eV in r²SCAN was Cu₃SbSe₄, which is really a semiconductor, and there it missed measured coefficients by up to 370 μV/K."}, "notes": ["Each mass is that of one parabolic band with as many holes and the same conductivity or Seebeck coefficient. Those are of the holes alone, and count the undoped crystal's own among them.", "While one sign of carrier conducts, the coefficient depends on how the relaxation time changes with energy, and not on its length. The second set of values has scattering in proportion to the density of states, which in doped crystals missed measurements by more, nearly always falling short, and sometimes had the wrong sign. Among undoped semimetals it had the measured sign in CoSi, NbP, NbAs, TaAs and ScAs, but on r²SCAN's bands not in Fe₂VAl.", "Doping only moves the Fermi level in the static crystal's bands, which is crude at 10²¹ per cm³. Phonon drag and polarons are left out, and whether the crystal can be so doped or so heated isn't calculated."], "caution": "Some of these results are doubtful; see the notes after them.", "values": {"net_doping_per_cm3": [1e+18, 1e+19, 1e+20, 1e+21], "seebeck_coefficient_microvolt_per_K": {"300 K": [6, 6, 6, 8], "600 K": [11, 12, 12, 15], "900 K": [17, 17, 18, 22]}, "seebeck_coefficient_with_scattering_by_density_of_states_microvolt_per_K": {"300 K": [-3, -3, -3, -3], "600 K": [-8, -8, -7, -6], "900 K": [-13, -13, -12, -11]}, "conductivity_over_relaxation_time_1e18_per_ohm_m_s": {"300 K": [440, 440, 440, 480], "600 K": [440, 440, 440, 490], "900 K": [450, 450, 450, 490]}, "undoped_seebeck_coefficient_microvolt_per_K": {"300 K": 6, "600 K": 11, "900 K": 17}, "undoped_seebeck_coefficient_with_scattering_by_density_of_states_microvolt_per_K": {"300 K": -3, "600 K": -8, "900 K": -13}, "undoped_conductivity_over_relaxation_time_1e18_per_ohm_m_s": {"300 K": 440, "600 K": 440, "900 K": 450}, "undoped_carriers_of_each_sign_per_cm3": {"300 K": 1.6e+21, "600 K": 1.6e+21, "900 K": 1.6e+21}, "fermi_level_below_the_valence_band_top_eV": {"300 K": [0.65, 0.65, 0.66, 0.76], "600 K": [0.64, 0.65, 0.66, 0.75], "900 K": [0.64, 0.64, 0.65, 0.75]}, "conductivity_mass_in_electron_masses": {"300 K": [0.2, 0.2, 0.2, 0.21], "600 K": [0.2, 0.2, 0.2, 0.21], "900 K": [0.2, 0.2, 0.2, 0.21]}, "seebeck_mass_in_electron_masses": {"300 K": [0.97, 0.97, 0.99, 1.1], "600 K": [0.98, 0.98, 0.99, 1.1], "900 K": [1.0, 1.0, 1.0, 1.1]}, "highest_power_factor_over_relaxation_time_1e10_W_per_m_K2_s": {"300 K": 2.8, "600 K": 11, "900 K": 25}, "doping_at_that_power_factor_per_cm3": {"300 K": 1e+21, "600 K": 1e+21, "900 K": 1e+21}, "seebeck_coefficient_at_that_power_factor_microvolt_per_K": {"300 K": 8, "600 K": 15, "900 K": 22}, "overlap_of_these_bands_eV": 1.62}, "structure": {"cell": {"a": 6.989}, "sites": [["Mg", "4a", 0, 0, 0], ["Cu", "16e", 0.6255, 0.6255, 0.6255], ["Sn", "4c", 0.25, 0.25, 0.25]], "relaxed_in": "r²SCAN", "starting_structure": "a calculated one from the Materials Project"}, "ground_state": {"method": "r²SCAN", "program": "our DFT code", "energy_above_hull_meV_per_atom": 0, "magnetic_order": "none"}, "repeats": [{"of": "Boltzmann transport at a constant relaxation time", "report": ["VASP repeated HSE06, without spin–orbit coupling and on a coarser k-mesh, at 37 of the fit's k-points, chiefly those near the carriers' band edges. Its levels near the edges there differ from our DFT code's by up to 8 meV, and the fit was made again with those differences added. What the finer mesh and the coupling do to the bands is still our DFT code's, and is unchecked. The interpolation, the sums and what is assumed of the scattering are the same for both codes.", "The bands then have an overlap of 1.62 eV.", "At the same dopings, the Seebeck coefficients in μV/K are 6, 6, 6 and 8 at 300 K; 11, 11, 12 and 15 at 600 K; 17, 17, 17 and 22 at 900 K.", "Undoped, the coefficient is 6 at 300 K; 11 at 600 K; 17 at 900 K.", "The doped conductivities over the relaxation time, in 10¹⁸/(Ω m s), are 440, 440, 440 and 480 at 300 K; 440, 440, 440 and 490 at 600 K; 440, 440, 450 and 490 at 900 K."], "run_times": {"this_calculation": ["Our DFT code, HSE06 single point with band energies, 7 runs (6 atoms, 3×3×3 k-mesh): from 10 s (bands at 5 k-points) to 16 s (bands at 6 k-points) on 16 vCPUs (AMD EPYC), summing to 84 s.", "BoltzTraP2, band interpolation and Boltzmann transport (6 atoms, 20 bands, 628 irreducible k-points): 33 s on 4 vCPUs (Intel Xeon).", "BoltzTraP2, band interpolation and search for valleys (6 atoms, 20 bands, 628 irreducible k-points): 24 s on 4 vCPUs (Intel Xeon)."]}}], "notes_on_the_results": {"notes": ["The bands are r²SCAN's, corrected by a fit to HSE06's own levels at 38 k-points. Near the edges the fit misses a point that is left out of it by about 2 meV, on average.", "The bands have an overlap of 1.62 eV, against an overlap of 1.38 eV in r²SCAN with spin–orbit coupling. A narrow gap or an overlap can change much with the method, and these results with it.", "Within 0.3 eV of their top, the valence bands have maxima at W (6 valleys). Valleys with a barrier of under 15 meV between them count as one.", "BoltzTraP2 interpolated the bands from 628 k-points that symmetry leaves distinct, and misses further points in and around the overlap by about 8 meV.", "If the real crystal has a gap, even HSE06 may leave it too narrow or closed, since the structure was relaxed without one, which can move the bonds that set it.", "The undoped crystal's own electrons and holes change the coefficient by 10 μV/K or more up to 10²¹ per cm³ at 300 K, up to 10²¹ at 600 K and up to 10²¹ at 900 K, and the second set's often at heavier doping and lower temperature too. Those values hang on the overlap, and on giving electrons and holes the same relaxation time.", "The undoped values hang on the overlap, and the coefficient above all on the assumption that electrons and holes have the same relaxation time. At 300, 600 and 900 K the two sets disagree even in its sign, so the bands alone don't settle it.", "The highest power factor is sought among the dopings of 10¹⁷ to 10²¹ per cm³ that give the coefficient the carriers' own sign, and leave the Fermi level within 0.5 eV of the overlap. At 300, 600 and 900 K it is still rising at one of those limits. At 300, 600 and 900 K its coefficient is under 100 μV/K in size, so the carriers' own conduction of heat would leave a poor thermoelectric."]}, "run_times": {"this_property": ["Our DFT code, r²SCAN+SOC single point with band energies, 3 runs (6 atoms, 9×9×9 k-mesh): from 26 s (bands at 8 k-points) to 32 s (bands at 22 k-points) on 4 vCPUs (AMD EPYC), summing to 85 s.", "Our DFT code, r²SCAN+SOC single point with band energies, 7 runs (6 atoms, 9×9×9 k-mesh): from 12 s (bands at 42 k-points) to 32 s (bands at 125 k-points) on 16 vCPUs (AMD EPYC), summing to 2.5 min.", "Our DFT code, HSE06+SOC single point with band energies, 2 runs (6 atoms, 4×4×4 k-mesh, light settings): 3.4 min (bands at 12 k-points) and 5.0 min (bands at 18 k-points) on 16 vCPUs (AMD EPYC).", "BoltzTraP2, band interpolation and Boltzmann transport (6 atoms, 20 bands, 628 irreducible k-points): 32 s on 4 vCPUs (Intel Xeon).", "BoltzTraP2, band interpolation and search for valleys (6 atoms, 20 bands, 628 irreducible k-points): 22 s on 4 vCPUs (Intel Xeon)."]}}